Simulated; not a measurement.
{"material": "amorphous Ta₀.₆Ba₀.₄O₁.₉ on GaN", "family": "amorphous insulators on GaN and silicon carbide", "design": {"channel": "GaN", "host": "Ta", "guest": "Ba", "share": 0.4, "nitrogen": 0}, "what": "one cell of amorphous Ta₀.₆Ba₀.₄O₁.₉", "formula": "Ba13Ta20O63", "method": "Quenched from the melt with the learned potential PET-MAD, which also gave the vibrations, and relaxed with its cell in r²SCAN (our DFT code). The gap with vibrations is from one snapshot, so its difference from the gap at rest is noisy. A gap is at Γ. It passes over one filled level for every 20 anions, and up to as many empty ones that are spread over fewer than ten atoms. The optical permittivity is from r²SCAN in VASP.", "check_against_measurements": {"summary": "Barriers for holes were compared with 18 photoemission values from three groups, mostly of simple oxides on GaN. A change of insulator within one group's values was 0.63 eV off, against 1.03 eV for predicting no change, but among the metal oxides alone it was hardly better than predicting no change. Barriers for electrons failed the same check (1.6 eV off, no better than no change), and oxynitrides, the interface's own dipole and the other properties are unchecked.", "properties": {"barrier for holes": {"bar": "missed, with an error in a change of 0.63 eV, where 0.5 was allowed and predicting no change gives 1.03", "least_change_taken_as_resolved": "0.65 eV"}}, "failed": {"barrier for electrons": "an error in a change of 1.63 eV, against a bar of 0.50 and 1.60 for predicting no change"}}, "known_limit": "Against 12 measured cases on GaN and SiC, ten of this method's conduction edges were within about 0.8 eV, as often high as low. MgO's was about 3 eV too low, and that of an oxide of Al and Ti 1.5 eV too high. So a change in the barrier for electrons between insulators was no better than predicting none.", "caveats": ["By our own rule, a cell is partly crystallised if its cations' strongest Bragg peak is over half a perfect crystal's. Glassy ones have 0.15 to 0.4 of it, and some lie between.", "The hybrid's gaps of these glasses can miss those of real films by about 2 eV either way. Silica's is 9.9 eV against a measured 8.9 (Afanas'ev and Stesmans, 2000), and MgO's barriers on GaN are 2.3 eV for holes and 0.1 for electrons, against a measured 1.2 and 2.8 (Supardan and colleagues, 2019)."], "quench_ps": 13.8, "partly_crystallised": false, "density_g_cm3": 6.178, "optical_permittivity_zz": 3.237, "gap_ev": {"r2scan": 4.312, "hse06": 5.41, "dielectric_dependent_pbe0": 6.742, "dielectric_dependent_pbe0_with_vibrations": 6.487}, "cations": {"Ba": {"anions_around": 6.615, "median_bond_angstrom": 2.768}, "Ta": {"anions_around": 5.5, "median_bond_angstrom": 1.963}}, "largest_force_left_ev_angstrom": 0.051, "structure_from_learned_potential": {"lattice_angstrom": [[11.996, 0.0, 0.0], [0.0, 11.996, 0.0], [0.0, 0.0, 11.996]], "sites_fractional": [["O", 0.8039, 0.4665, 0.8103], ["O", 0.7804, 0.0935, 0.1528], ["Ba", 0.422, 0.5258, 0.5451], ["Ba", 0.2062, 0.0565, 0.5892], ["O", 0.2877, 0.7368, 0.8796], ["Ta", 0.2735, 0.6325, 0.2242], ["O", 0.6705, 0.6802, 0.2042], ["O", 0.2033, 0.7666, 0.1687], ["Ta", 0.796, 0.8076, 0.8893], ["Ba", 0.5906, 0.8948, 0.532], ["O", 0.0171, 0.2681, 0.0244], ["Ta", 0.8163, 0.7233, 0.2682], ["O", 0.3738, 0.6116, 0.3456], ["Ba", 0.4777, 0.6777, 0.9464], ["O", 0.7493, 0.478, 0.3335], ["O", 0.8948, 0.9997, 0.3678], ["Ba", 0.974, 0.333, 0.808], ["O", 0.4573, 0.3496, 0.4082], ["O", 0.6074, 0.2928, 0.7768], ["O", 0.2934, 0.8584, 0.6694], ["Ta", 0.9036, 0.9961, 0.2093], ["O", 0.8238, 0.2171, 0.4353], ["O", 0.6112, 0.3355, 0.9936], ["Ta", 0.6018, 0.4069, 0.3396], ["Ta", 0.5249, 0.6697, 0.2811], ["O", 0.5336, 0.0297, 0.6929], ["Ba", 0.6577, 0.2074, 0.5853], ["O", 0.94, 0.0205, 0.037], ["O", 0.1615, 0.0911, 0.9803], ["O", 0.055, 0.1687, 0.4506], ["O", 0.4106, 0.1445, 0.2223], ["O", 0.2408, 0.2903, 0.0203], ["Ba", 0.7507, 0.5062, 0.0748], ["Ta", 0.4508, 0.1875, 0.3658], ["Ta", 0.6588, 0.2186, 0.905], ["O", 0.8981, 0.9225, 0.8195], ["O", 0.1688, 0.8964, 0.4009], ["Ta", 0.9192, 0.1091, 0.485], ["O", 0.6711, 0.8575, 0.7516], ["O", 0.546, 0.4913, 0.2187], ["Ta", 0.4755, 0.3969, 0.8244], ["Ta", 0.8637, 0.0467, 0.7137], ["Ba", 0.0966, 0.689, 0.9773], ["Ta", 0.126, 0.3822, 0.0759], ["O", 0.3158, 0.1562, 0.4317], ["O", 0.8992, 0.771, 0.9917], ["O", 0.2907, 0.0492, 0.8091], ["O", 0.1568, 0.6525, 0.335], ["O", 0.5725, 0.5272, 0.7909], ["O", 0.7667, 0.7034, 0.4208], ["O", 0.1075, 0.3486, 0.2238], ["O", 0.576, 0.0928, 0.9497], ["O", 0.575, 0.5905, 0.4118], ["O", 0.4168, 0.6828, 0.1552], ["Ta", 0.1046, 0.8053, 0.3015], ["Ba", 0.4328, 0.3406, 0.1077], ["O", 0.9742, 0.1458, 0.2155], ["O", 0.5297, 0.8145, 0.3265], ["Ta", 0.8841, 0.214, 0.0967], ["O", 0.958, 0.7748, 0.3513], ["O", 0.8424, 0.7032, 0.7625], ["O", 0.4113, 0.4751, 0.9398], ["O", 0.0469, 0.9226, 0.2006], ["O", 0.0513, 0.482, 0.9826], ["O", 0.7271, 0.0894, 0.7942], ["O", 0.6825, 0.622, 0.6203], ["O", 0.131, 0.8915, 0.8681], ["O", 0.6844, 0.8965, 0.961], ["O", 0.8011, 0.8699, 0.2034], ["O", 0.8827, 0.1893, 0.6444], ["O", 0.8111, 0.2312, 0.9492], ["O", 0.1837, 0.256, 0.7805], ["O", 0.8811, 0.5225, 0.5283], ["O", 0.7813, 0.0009, 0.5834], ["O", 0.4529, 0.8924, 0.8665], ["Ba", 0.9481, 0.3779, 0.362], ["Ta", 0.2652, 0.1879, 0.8841], ["O", 0.8421, 0.3385, 0.1669], ["O", 0.2344, 0.5136, 0.132], ["O", 0.386, 0.4063, 0.7052], ["Ta", 0.041, 0.0125, 0.9201], ["O", 0.9878, 0.9984, 0.6067], ["Ta", 0.5886, 0.9705, 0.8219], ["Ba", 0.9175, 0.7898, 0.5724], ["Ta", 0.7384, 0.5512, 0.4874], ["Ba", 0.1821, 0.12, 0.2585], ["O", 0.8965, 0.6206, 0.195], ["O", 0.4104, 0.2512, 0.8839], ["O", 0.6992, 0.6671, 0.9134], ["O", 0.5481, 0.0869, 0.4291], ["Ba", 0.5978, 0.9848, 0.1537], ["O", 0.9942, 0.112, 0.8122], ["O", 0.6474, 0.4154, 0.5072], ["Ta", 0.7246, 0.5882, 0.7743], ["Ta", 0.2945, 0.8788, 0.8169], ["O", 0.6025, 0.2675, 0.278]]}, "structure_after_r2scan": {"lattice_angstrom": [[12.106, -0.166, -0.051], [-0.166, 11.762, -0.126], [-0.051, -0.126, 12.108]], "sites_fractional": [["O", 0.7892, 0.4611, 0.8055], ["O", 0.7866, 0.0919, 0.1611], ["Ba", 0.4395, 0.5193, 0.543], ["Ba", 0.2154, 0.0642, 0.5894], ["O", 0.2688, 0.7345, 0.8888], ["Ta", 0.2842, 0.6426, 0.2253], ["O", 0.6864, 0.676, 0.2058], ["O", 0.217, 0.7814, 0.1784], ["Ta", 0.7807, 0.804, 0.8888], ["Ba", 0.6002, 0.883, 0.5288], ["O", 0.0153, 0.2695, 0.0274], ["Ta", 0.8287, 0.723, 0.2745], ["O", 0.3871, 0.6093, 0.3395], ["Ba", 0.4643, 0.6769, 0.9379], ["O", 0.7607, 0.4799, 0.3342], ["O", 0.9126, 0.0065, 0.3763], ["Ba", 0.9707, 0.3395, 0.8125], ["O", 0.4665, 0.35, 0.3947], ["O", 0.5981, 0.2859, 0.774], ["O", 0.2605, 0.846, 0.6724], ["Ta", 0.9125, 0.0013, 0.2192], ["O", 0.8324, 0.2183, 0.4432], ["O", 0.6113, 0.3379, 0.99], ["Ta", 0.6126, 0.4044, 0.3306], ["Ta", 0.5378, 0.6653, 0.2744], ["O", 0.529, 0.0249, 0.6874], ["Ba", 0.6611, 0.2049, 0.5819], ["O", 0.9401, 0.014, 0.0452], ["O", 0.1548, 0.092, 0.9824], ["O", 0.0628, 0.1863, 0.4632], ["O", 0.4122, 0.1399, 0.216], ["O", 0.2372, 0.2989, 0.0171], ["Ba", 0.7684, 0.5167, 0.0624], ["Ta", 0.4581, 0.1837, 0.3581], ["Ta", 0.6567, 0.2188, 0.9025], ["O", 0.8868, 0.921, 0.8245], ["O", 0.179, 0.9166, 0.4048], ["Ta", 0.9315, 0.1172, 0.4969], ["O", 0.6518, 0.8468, 0.7539], ["O", 0.5587, 0.4882, 0.2102], ["Ta", 0.4666, 0.3858, 0.8108], ["Ta", 0.8582, 0.0458, 0.7183], ["Ba", 0.0831, 0.7006, 0.0046], ["Ta", 0.1246, 0.3884, 0.0773], ["O", 0.3248, 0.1574, 0.4269], ["O", 0.875, 0.7552, 0.9924], ["O", 0.274, 0.0453, 0.809], ["O", 0.1743, 0.6639, 0.3407], ["O", 0.5573, 0.5209, 0.7668], ["O", 0.7788, 0.7056, 0.4255], ["O", 0.1144, 0.355, 0.2236], ["O", 0.5713, 0.0925, 0.9458], ["O", 0.5853, 0.5875, 0.4041], ["O", 0.4272, 0.6859, 0.1523], ["Ta", 0.1161, 0.8146, 0.31], ["Ba", 0.4347, 0.3406, 0.1004], ["O", 0.9787, 0.1552, 0.2184], ["O", 0.5477, 0.814, 0.3209], ["Ta", 0.8824, 0.2158, 0.0993], ["O", 0.972, 0.7766, 0.3606], ["O", 0.8269, 0.7025, 0.7591], ["O", 0.4091, 0.4694, 0.9266], ["O", 0.0519, 0.9239, 0.2055], ["O", 0.0433, 0.4881, 0.9902], ["O", 0.7217, 0.0881, 0.7922], ["O", 0.6746, 0.6198, 0.6122], ["O", 0.1141, 0.8875, 0.8721], ["O", 0.6713, 0.8931, 0.9599], ["O", 0.8096, 0.8708, 0.2164], ["O", 0.8787, 0.1916, 0.6509], ["O", 0.807, 0.2312, 0.9553], ["O", 0.1745, 0.2567, 0.7815], ["O", 0.8841, 0.5264, 0.5368], ["O", 0.7834, 0.987, 0.5896], ["O", 0.4359, 0.8913, 0.856], ["Ba", 0.9555, 0.3808, 0.3617], ["Ta", 0.2531, 0.1887, 0.8844], ["O", 0.8437, 0.3442, 0.1677], ["O", 0.2322, 0.5264, 0.1296], ["O", 0.3789, 0.3861, 0.6904], ["Ta", 0.0306, 0.0126, 0.9236], ["O", 0.9904, 0.0068, 0.6144], ["Ta", 0.5748, 0.9668, 0.8177], ["Ba", 0.9322, 0.7866, 0.58], ["Ta", 0.7452, 0.5508, 0.4866], ["Ba", 0.1871, 0.1268, 0.2601], ["O", 0.9129, 0.6266, 0.1962], ["O", 0.4015, 0.2432, 0.8802], ["O", 0.6814, 0.6591, 0.9048], ["O", 0.5511, 0.0816, 0.4225], ["Ba", 0.6023, 0.9829, 0.158], ["O", 0.9814, 0.1161, 0.8225], ["O", 0.6526, 0.4101, 0.499], ["Ta", 0.7109, 0.5825, 0.7662], ["Ta", 0.2737, 0.8733, 0.8175], ["O", 0.6105, 0.2598, 0.272]]}, "run_times": ["r²SCAN and HSE06 on the channel's crystal in our DFT code (4 atoms): 11 s on 16 vCPUs (Intel Xeon).", "melt, quench and vibrations of the glass with PET-MAD, 6 runs (96 atoms): 1,093 to 2,024 s each on 4 vCPUs (AMD EPYC, Intel Xeon).", "r²SCAN relaxation of the glass in our DFT code, 6 runs (96 atoms): 195 to 939 s each on 16 vCPUs (AMD EPYC, Intel Xeon).", "levels of the glass in our DFT code, once with HSE06 and twice with dielectric-dependent PBE0, 6 runs (96 atoms): 274 to 909 s each on 16 vCPUs (AMD EPYC, Intel Xeon).", "melt and quench of the insulator on the channel with PET-MAD, 10 runs (273 atoms): 999 to 2,348 s each on 16 vCPUs (AMD EPYC, Intel Xeon).", "r²SCAN relaxation of the stack in our DFT code, 10 runs (363 atoms): 420 to 956 s each on 16 vCPUs (AMD EPYC, Intel Xeon)."]}